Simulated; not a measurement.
{"formula": "Zr5Fe", "space_group": "C2/m", "property": "magnetic moments under pressure", "method": {"name": "r²SCAN, from cells of slightly less and more volume with the shape and atoms relaxed, at 0 K", "program": "dft", "known_error": "In our tests of r²SCAN on three strongly magnetic metals, the net moment's fall with pressure was within 12% of the measured one in two of them, but three times too small in YFe₂, and in 29 crystals whose d ln m/d ln V was 1 or more, another meta-GGA found no magnetic order in half, and typically differed by a factor of two in the rest."}, "notes": ["The remaining notes are on the crystal's structure and ground state.", "r²SCAN puts the magnetic metals Cr, Fe and Co too low in energy beside many of their compounds, so one that has been made can seem unstable, most of all where that element is among its competing phases.", "r²SCAN can give a metal moments that are too large, or that the real one lacks, and can choose the wrong order."], "values": {"log_moment_slope_with_log_volume": 1.89, "hydrostatic_bulk_modulus_GPa": 95.4}, "structure": {"cell": {"a": 10.929, "b": 3.305, "c": 7.467, "beta": 110.26}, "sites": [["Zr", "2a", 0, 0, 0], ["Zr", "4i", 0.3268, 0, 0.1882], ["Zr", "4i", 0.3648, 0, 0.6345], ["Fe", "2c", 0, 0, 0.5]], "relaxed_in": "r²SCAN", "starting_structure": "a calculated one from the Alexandria database"}, "ground_state": {"method": "r²SCAN", "program": "dft", "energy_above_hull_meV_per_atom": 94, "magnetic_order": "antiferromagnetic"}, "notes_on_the_results": {"notes": ["With 2% less and more volume (steps of 0.02 in ln V), and the shape and atoms relaxed, in the same magnetic order, the pressure changes by +1.97 and −1.85 GPa, which is a bulk modulus of 95.4 GPa. Each 1% of volume changes a by 0.33%, b by 0.27% and c by 0.43%, and the angles too.", "The integral of the spin density's size, which is 0.47 μB per atom, changes by −3.65% when squeezed and by +3.92% when stretched, so d ln m/d ln V is 1.89."]}, "run_times": {"this_property": ["r²SCAN relaxation in a fixed cell, 7 runs (12 atoms, 390 k-points, spin-polarised): from 25 s (1 step) to 1.7 min (4 steps) on 16 vCPUs, summing to 7.2 min."]}}